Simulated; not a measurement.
{"formula": "Cu3TaTe4", "space_group": "P-43m", "property": "infrared spectrum", "method": {"name": "r²SCAN+rVV10, from the harmonic vibrations at Γ and the Born charges, with the response to a field in r²SCAN", "program": "dft", "known_error": "In our tests of r²SCAN on 200 measured infrared and Raman lines of 41 crystals, half of the frequencies were within 1.6% and nine in ten within 7%, soft ones worst, but no intensity was compared with a measurement."}, "notes": ["By symmetry, the optical modes are A1 + E, seen in Raman spectra alone; 4T2, seen in both Raman and infrared spectra; and 2T1, seen in neither.", "Only a few kinds of bond are examined in naming a mode's motion, so it may also stretch others.", "The lines are at their harmonic, transverse frequencies. Stability away from Γ wasn't calculated. Intensities are areas, averaged over directions and for a mole of the formula as it's written. A relative one has the largest as 100, and is null where symmetry forbids the line. Only the main shares of the kinetic energy are given.", "The values leave out spin–orbit coupling.", "The remaining notes are on the crystal's structure and ground state.", "r²SCAN+rVV10 puts Cu's and Ag's filled d levels too high, so such a compound's gap is typically 0.6 to 1.1 eV too narrow, and can close."], "values": {"infrared_active_lines": 4, "strongest_line_cm-1": 226, "its_intensity_km_per_mol": 82.9, "total_intensity_km_per_mol": 107, "highest_polar_longitudinal_frequency_cm-1": 228, "lines": [{"frequency_cm-1": 64, "symmetry": "T1", "relative_intensity": null, "raman_active": false, "kinetic_energy": "Te 63%, Cu 37%"}, {"frequency_cm-1": 92, "symmetry": "T2", "relative_intensity": 19, "raman_active": true, "kinetic_energy": "Te 62%, Ta 23%"}, {"frequency_cm-1": 135, "symmetry": "E", "relative_intensity": null, "raman_active": true, "kinetic_energy": "Te 100%"}, {"frequency_cm-1": 139, "symmetry": "T2", "relative_intensity": 8, "raman_active": true, "kinetic_energy": "Cu 82%, Ta 16%"}, {"frequency_cm-1": 169, "symmetry": "T1", "relative_intensity": null, "raman_active": false, "kinetic_energy": "Cu 63%, Te 37%", "motion": "stretches Cu–Te"}, {"frequency_cm-1": 172, "symmetry": "T2", "relative_intensity": 2, "raman_active": true, "kinetic_energy": "Cu 68%, Te 30%", "motion": "stretches Cu–Te"}, {"frequency_cm-1": 181, "symmetry": "A1", "relative_intensity": null, "raman_active": true, "kinetic_energy": "Te 100%", "motion": "stretches Ta–Te"}, {"frequency_cm-1": 226, "symmetry": "T2", "relative_intensity": 100, "raman_active": true, "kinetic_energy": "Te 48%, Ta 39%", "motion": "stretches Ta–Te"}]}, "structure": {"cell": {"a": 5.903}, "sites": [["Cu", "3c", 0, 0.5, 0.5], ["Ta", "1b", 0.5, 0.5, 0.5], ["Te", "4e", 0.2409, 0.2409, 0.2409]], "relaxed_in": "r²SCAN+rVV10", "starting_structure": "a calculated one from the Materials Project"}, "ground_state": {"method": "r²SCAN+rVV10", "program": "dft", "energy_above_hull_meV_per_atom": 0, "magnetic_order": "none"}, "notes_on_the_results": {"notes": ["The Born charges, as means over directions and each element's atoms, are 0.24 for Cu, 1.16 for Ta and −0.47 for Te. A line's dipole needn't follow from the mean Born charges, since their principal values run from −1.58 to 0.09 for Te. A flat surface's strongest phonon polariton, at which the permittivity is −1, lies at 228 cm⁻¹."]}, "run_times": {"this_property": ["r²SCAN+rVV10 finite-difference Γ-point phonons with their ground state (8 atoms, 5×5×5 k-mesh): 28 s on 16 vCPUs (AMD EPYC).", "r²SCAN DFPT permittivity and Born charges with their ground state (8 atoms, 5×5×5 k-mesh, further k-points of its own for the field's response): 28 s on 4 vCPUs (AMD EPYC).", "Together these used 9.3 vCPU-minutes."]}}